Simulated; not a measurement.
{"formula": "LaRuIn", "space_group": "C2/m", "property": "Bader charges", "method": {"name": "r²SCAN, with Bader's analysis of the density", "program": "our DFT code", "known_error": "In our tests on over 100 crystals, our DFT code's and VASP's mean charges of an element differed by 0.01 e in the median, and by about 0.3 e at most, in perchlorates, where our DFT code's match a calculation with all the electrons."}, "notes": ["A Bader charge is not an oxidation state: in a salt it's usually smaller, and in an alloy it also counts how the atoms share the space.", "Our own script averages the atoms' charges, and gives any maximum of the density on a bond between two like atoms of a non-metal or metalloid to those atoms.", "Electrons between the atoms, as in an electride, count as an atom's unless the density has a maximum there."], "values": {"mean_charges_e": {"La": 1.3, "Ru": -1.1, "In": -0.2}, "mean_basin_volumes_Å3": {"La": 22.9, "Ru": 23.6, "In": 24.6}}, "structure": {"cell": {"a": 10.46, "b": 4.597, "c": 7.322, "beta": 126.15}, "sites": [["La", "4i", 0.0809, 0, 0.326], ["Ru", "4i", 0.3631, 0, 0.3435], ["In", "4i", 0.3108, 0, 0.916]], "relaxed_in": "r²SCAN", "starting_structure": "a calculated one from the Alexandria database"}, "ground_state": {"method": "r²SCAN", "program": "our DFT code", "energy_above_hull_meV_per_atom": 71, "magnetic_order": "none"}, "run_times": {"this_property": ["Our DFT code, r²SCAN single point with Bader charges (6 atoms, 672 k-points): 61 s on 4 vCPUs (Intel Xeon)."]}}